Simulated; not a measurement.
{"formula": "YPd3", "space_group": "Pm-3m", "property": "a calculation that gave no result", "of": "relaxed structure and ground state", "method": {"name": "vdW-DF-cx", "program": "VASP 6.6.1", "in_general": "The crystal is relaxed with density functional theory in VASP, a plane-wave PAW code, using vdW-DF-cx, a nonlocal van der Waals functional, with spin. DFT starts from a learned potential's guess (PET-MAD or PET-OMat) where that lies near the starting structure, and from the starting structure too where the guess goes far. A few collinear magnetic orders are tried wherever a moment survives, and the relaxation keeps the starting symmetry unless such an order lowers it. All this is at 0 K, for perfectly ordered crystals, without zero-point energy, spin–orbit coupling or a Hubbard U. VASP gives the energies, forces and stresses, and our own optimiser moves the atoms and the cell, with the stress corrected for the finite cutoff."}, "notes": ["Its times may leave out other runs that it had begun."], "structure": {"relaxed_in": null, "starting_structure": "a measured one from the Crystallography Open Database", "before_relaxation": {"space_group": "Pm-3m", "cell": {"a": 4.068}, "sites": [["Y", "1a", 0, 0, 0], ["Pd", "3c", 0, 0.5, 0.5]]}}, "notes_on_the_results": {"notes": ["The electrons did not reach self-consistency."]}, "run_times": {"this_calculation": ["VASP, vdW-DF-cx single point, 3 runs (4 atoms, light settings): from 24 s (5×5×5 k-mesh, spin-polarised) to 41 s (500 k-points, spin-polarised) on 16 vCPUs (AMD EPYC), summing to 97 s.", "The learned potential PET-OMat, finite-difference Hessian to precondition DFT's relaxation, 2 runs (4 atoms): 8 s each on 4 vCPUs (AMD EPYC).", "VASP, vdW-DF-cx relaxation (4 atoms, 250 k-points, 3 steps): 5.2 min on 16 vCPUs (AMD EPYC).", "VASP, vdW-DF-cx relaxation, with its SCF unconverged, 2 runs (4 atoms, 13×13×13 k-mesh): 24 to 60 min each on 16 vCPUs (AMD EPYC).", "VASP, check of an input that wasn't run, unfinished: 2 s on 16 vCPUs (AMD EPYC).", "Together these used 24 vCPU-hours."]}}